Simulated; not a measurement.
{"formula": "V5Zn2Ga2", "space_group": "C2/m", "property": "altermagnetism and spin splitting", "method": {"name": "r²SCAN", "program": "dft", "known_error": "Its classing of a given order agreed with a second analysis for all 137 antiferromagnets in our tests, so it is as sure as the calculated order and structure."}, "notes": ["In the calculated order, spins are opposed in all of the V2–V3 pairs at 2.53 Å and in all of the V2–V2 pairs at 2.67 Å. An element's sites are numbered as they come in the structure. The real crystal's pattern can be another.", "The remaining notes are on the crystal's structure and ground state.", "r²SCAN can give a metal moments that are too large, or that the real one lacks, and can choose the wrong order."], "structure": {"cell": {"a": 12.674, "b": 4.149, "c": 5.218, "beta": 112.21}, "sites": [["V", "2a", 0, 0, 0], ["V", "4i", 0.1117, 0, 0.6522], ["V", "4i", 0.4327, 0, 0.6479], ["Zn", "4i", 0.2182, 0, 0.3032], ["Ga", "4i", 0.3566, 0, 0.0415]], "relaxed_in": "r²SCAN", "starting_structure": "a calculated one from the Alexandria database"}, "values": {"is_altermagnet": false, "largest_spin_moment_within_a_sphere_μB": 1.4}, "ground_state": {"method": "r²SCAN", "program": "dft", "energy_above_hull_meV_per_atom": 91, "magnetic_order": "antiferromagnetic"}, "notes_on_the_results": {"notes": ["It isn't an altermagnet, since a translation takes one spin's atoms to the other's, which makes the two spins' bands the same at every k-point. None of the orders that were searched is one."]}}